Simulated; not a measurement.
{"formula": "La2Zn3Ge4", "space_group": "Cmce", "property": "electric field gradients and quadrupole couplings", "method": {"name": "r²SCAN", "program": "dft", "known_error": "In our tests on 74 crystals, 83 quadrupole couplings of various elements lay typically 10% from the measured ones, and within 25% four times in five, though small ones can be far off."}, "notes": ["The gradients are for atoms at rest. Vzz is the tensor's principal value of largest size. A coupling is the size of eQVzz/h, for the isotope's tabulated quadrupole moment Q (Stone, IAEA, INDC(NDS)-0833, 2021). A site's number counts its element's sites in the structure's order."], "caution": "Some of these results are doubtful; see the notes after them.", "values": {"sites": {"La": {"Vzz_1e21_V_per_m2": 1.97, "asymmetry": 0.36, "Vzz_axis": "towards a neighbouring Ge", "isotope": "139La", "quadrupole_coupling_size_MHz": 9.8, "highest_NQR_line_MHz": 2.07}, "Zn1": {"Vzz_1e21_V_per_m2": 4.64, "asymmetry": 0.22, "isotope": "67Zn", "quadrupole_coupling_size_MHz": 13.7, "highest_NQR_line_MHz": 4.07}, "Zn2": {"Vzz_1e21_V_per_m2": -3.73, "asymmetry": 0.84, "isotope": "67Zn", "quadrupole_coupling_size_MHz": 11.0, "highest_NQR_line_MHz": 2.99}, "Ge1": {"Vzz_1e21_V_per_m2": 13.8, "asymmetry": 0.03, "isotope": "73Ge", "quadrupole_coupling_size_MHz": 65.6, "highest_NQR_line_MHz": 10.9}, "Ge2": {"Vzz_1e21_V_per_m2": 6.17, "asymmetry": 0.89, "isotope": "73Ge", "quadrupole_coupling_size_MHz": 29.3, "highest_NQR_line_MHz": 4.55}}}, "structure": {"cell": {"a": 5.909, "b": 15.587, "c": 7.966}, "sites": [["La", "8f", 0, 0.1167, 0.4182], ["Zn", "4a", 0, 0, 0], ["Zn", "8e", 0.25, 0.2883, 0.25], ["Ge", "8e", 0.25, 0.4502, 0.25], ["Ge", "8f", 0, 0.1912, 0.0534]], "relaxed_in": "r²SCAN", "starting_structure": "a calculated one from the Alexandria database"}, "ground_state": {"method": "r²SCAN", "program": "dft", "energy_above_hull_meV_per_atom": 90, "magnetic_order": "none"}, "notes_on_the_results": {"notes": ["At Zn1, Zn2, Ge1 and Ge2, a coarser mesh of k-points may change the gradient by up to a quarter, or by 0.04 × 10²¹ V/m² where it is small.", "Where the asymmetry is near 1, Vzz's sign and axis say little."]}, "run_times": {"this_property": ["r²SCAN single point with electric field gradients, 2 runs (18 atoms): 15 s (300 k-points) and 30 s (576 k-points) on 16 vCPUs (AMD EPYC)."]}}